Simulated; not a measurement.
{"formula": "Ti2Rh2SbAs", "space_group": "Pm", "property": "doping limits", "method": {"name": "r²SCAN supercells of the charged native defects, at one k-point, corrected for their size, and set against HSE06's band edges", "program": "VASP 6.6.1, with our DFT code for the band edges and the permittivity, and pydefect 0.10.1 for the correction", "known_error": "Where two crystals' limits differed by 0.75 eV or more, the one with the lower value had reached the higher measured carrier density in 26 of 26 p-type pairs, mostly against three oxides, and 36 of 47 n-type ones, and in wide gaps the limits can be too hopeful by 0.7 eV or more."}, "notes": ["A limit is the Fermi level at which the first of these native defects costs nothing, and says nothing of whether a dopant dissolves or is shallow."], "caution": "Some of these results are doubtful; see the notes after them.", "values": {"host_band_gap_eV": 1.5, "p_type_limit_above_valence_band_eV": -0.21, "n_type_limit_below_conduction_band_eV": 0.19, "growth_for_these_limits": "the best for each doping"}, "structure": {"cell": {"a": 10.365, "b": 4.228, "c": 10.377, "beta": 109.5}, "sites": [["Ti", "1a", 0, 0, 0], ["Ti", "1a", 0.242, 0, 0.7521], ["Ti", "1a", 0.4932, 0, 0.4865], ["Ti", "1a", 0.7484, 0, 0.2462], ["Ti", "1b", 0.1203, 0.5, 0.363], ["Ti", "1b", 0.3678, 0.5, 0.1224], ["Ti", "1b", 0.6268, 0.5, 0.8768], ["Ti", "1b", 0.8684, 0.5, 0.6208], ["Rh", "1a", 0.2417, 0, 0.9986], ["Rh", "1a", 0.4967, 0, 0.7472], ["Rh", "1a", 0.7386, 0, 0.4892], ["Rh", "1a", 0.9984, 0, 0.2416], ["Rh", "1b", 0.1186, 0.5, 0.6287], ["Rh", "1b", 0.3684, 0.5, 0.3623], ["Rh", "1b", 0.6286, 0.5, 0.1279], ["Rh", "1b", 0.8779, 0.5, 0.8781], ["Sb", "1a", 0.4963, 0, 0.9988], ["Sb", "1a", 0.7474, 0, 0.7461], ["Sb", "1a", 0.9955, 0, 0.4949], ["Sb", "1b", 0.3691, 0.5, 0.6189], ["As", "1a", 0.2455, 0, 0.2447], ["As", "1b", 0.1212, 0.5, 0.8745], ["As", "1b", 0.6196, 0.5, 0.3692], ["As", "1b", 0.8733, 0.5, 0.1222]], "relaxed_in": "r²SCAN", "starting_structure": "a calculated one from the Open Quantum Materials Database"}, "ground_state": {"method": "r²SCAN", "program": "our DFT code", "energy_above_hull_meV_per_atom": 18, "magnetic_order": "none"}, "notes_on_the_results": {"notes": ["The limits are from vacancies of Ti, Rh, Sb and As; interstitial Ti, Rh, Sb and As; the antisites Ti on Rh, Ti on Sb, Ti on As, Rh on Ti, Rh on Sb, Rh on As, Sb on Ti, Sb on Rh, Sb on As, As on Ti, As on Rh and As on Sb. Of the sites of Ti, Rh, Sb and As, only three each were calculated. Net charges are in brackets, with any spin. The elements' usual charges are no guide here, so each is taken with its electrons paired at growing charges of both signs, up to one that is too great for it, and beyond 4 only as far as its ions' full charges lead. Unpaired electrons are tried where one of those states has a level for them. A listed state needn't be the defect's stable one anywhere in the gap, and at a high charge may include carriers that the host traps beside it. A defect that rebuilds its bonds in a way that wasn't calculated may cost less, which would make a limit too hopeful. The supercell has 72 atoms, and its images lie 10.4 Å apart. There, at one mean-value k-point, away from Γ, VASP relaxed 582 defect structures with PBEsol, and then, with r²SCAN, each defect's best at each charge that it held. A relaxation stops, often at its first step in the second functional, once it is predicted to gain under 4 meV more in the first or 8 meV in the second, and that gain is counted. One that runs out of steps may have up to 50 meV left. The size correction (after Kumagai and Oba) uses a static permittivity of 25 to 26 by axis.", "Aligned by the mean electrostatic potential, HSE06's valence-band top lies 0.22 eV below r²SCAN's, and its conduction-band bottom 0.33 eV above r²SCAN's, whose gap is 0.95 eV with the supercell's settings. These values leave out spin–orbit coupling, which narrows the ground state's gap by 0.04 eV. The chemical potentials are bounded by the crystal's competing phases, calculated in our DFT code with r²SCAN at 0 K. Any lower form of its own formula is ignored. These energies put the crystal 18 meV per atom above its competing phases of other formulas, which is within the functional's error, so it is taken as level with them, which narrows the chemical potentials' range or fixes them.", "p-type limit: −0.21 eV, counted from the valence-band top into the gap, and so inside the band. Only with the Fermi level there would interstitial Ti (3+, spin 1/2) and interstitial Rh (3+) cost nothing. By HSE06's edges that is too near the edge to tell whether p-type doping is hindered. This is with chemical potentials, counted from the elements at 0 K, of −1.08 eV for Ti, −0.92 eV for Rh, −0.82 eV for Sb and −1.04 eV for As, in equilibrium with solid TiRhAs from OQMD, solid TiRhSb (structure by analogy) and solid TiAs from the Materials Project. The limit depends on how stable solid TiRhAs really is, for which only a predicted structure was used.", "In that growth, with the Fermi level at the valence-band top, the formation energies, in the order in which the donors would pin it, are 0.62 eV for interstitial Ti (3+, spin 1/2), 0.62 eV for interstitial Rh (3+), 1.03 eV for interstitial Ti (4+), 1.31 eV for Ti on Rh (4+, spin 1/2), 0.89 eV for interstitial Ti (2+, spin 1), 1.51 eV for Ti on Rh (3+, spin 1), 1.03 eV for interstitial Rh (2+, spin 1/2), 3.47 eV for As on Rh (5+, spin 1/2), 2.96 eV for Rh on Ti (4+, spin 1/2), 3.07 eV for Sb on Ti (4+, spin 1/2), 3.96 eV for Ti on Sb (5+), 3.27 eV for As on Rh (4+), 4.18 eV for Ti on As (5+), 2.53 eV for Rh on Ti (3+, spin 1), 2.54 eV for interstitial As (3+), 3.40 eV for Ti on Sb (4+, spin 1/2), 2.63 eV for Sb on Ti (3+), 3.60 eV for Ti on As (4+, spin 1/2), 2.73 eV for As on Ti (3+), 1.87 eV for the Ti vacancy (2+), 2.82 eV for Ti on Sb (3+, spin 1), 3.83 eV for Rh on Sb (4+), 1.92 eV for Ti on Rh (2+, spin 3/2), 2.94 eV for interstitial Sb (3+), 4.02 eV for Rh on As (4+), 4.17 eV for Sb on Rh (4+), 3.18 eV for Ti on As (3+, spin 1), 1.07 eV for the Rh vacancy (+), 2.28 eV for Rh on Ti (2+, spin 1/2), 2.30 eV for Sb on Ti (2+, spin 1/2), 3.54 eV for As on Rh (3+, spin 1/2), 2.43 eV for As on Ti (2+, spin 1/2), 2.45 eV for Ti on As (2+, spin 3/2), 3.76 eV for Rh on Sb (3+, spin 1/2), 2.57 eV for Ti on Sb (2+, spin 3/2), 1.33 eV for interstitial Ti (+, spin 3/2), 2.94 eV for interstitial Sb (2+, spin 1/2), 4.42 eV for Sb on Rh (3+, spin 1/2), 1.50 eV for interstitial Rh (+, spin 1), 3.01 eV for interstitial As (2+, spin 1/2), 3.38 eV for Rh on Sb (2+, spin 1), 3.60 eV for As on Rh (2+), 4.06 eV for Rh on As (2+, spin 1), 2.08 eV for Sb on Ti (+), 2.22 eV for As on Ti (+), 2.25 eV for Rh on Ti (+), 2.31 eV for the Ti vacancy (+, spin 1/2), 4.72 eV for Sb on Rh (2+), 2.56 eV for Ti on Rh (+, spin 2), 2.65 eV for Ti on As (+, spin 1), 2.79 eV for Ti on Sb (+, spin 1), 3.25 eV for the Sb vacancy (+), 3.28 eV for the As vacancy (+), 3.45 eV for interstitial Sb (+, spin 1), 3.47 eV for Rh on Sb (+, spin 1/2), 3.53 eV for interstitial As (+), 3.79 eV for Rh on As (+, spin 1/2), 4.11 eV for As on Rh (+, spin 1/2) and 5.28 eV for Sb on Rh (+, spin 1/2). Where a defect costs more at a greater charge, by these energies it never takes that charge with the Fermi level in the gap. Interstitial Ti (3+, spin 1/2) has 1 As at 2.59 Å, 4 Ti at 2.63 to 2.82 Å, 3 Sb at 2.72 to 2.77 Å and 6 Rh at 2.91 to 3.03 Å.", "n-type limit: 0.19 eV, counted from the conduction-band bottom into the gap. With the Fermi level there, the Ti vacancy (4−) costs nothing. By HSE06's edges that is too near the edge to tell whether n-type doping is hindered. This is with chemical potentials, counted from the elements at 0 K, of −0.79 eV for Ti, −0.88 eV for Rh, −1.15 eV for Sb and −1.36 eV for As, in equilibrium with solid TiRhAs from OQMD, solid TiRhSb (structure by analogy), solid Ti₃As₂ (structure by analogy) and solid Ti₉Rh₁₁ from our own calculations. The limit depends on how stable solid TiRhAs, solid Ti₃As₂ and solid Ti₉Rh₁₁ really are, for which only a predicted structure was used.", "In that growth, with the Fermi level at the conduction-band bottom, the formation energies, in the order in which the acceptors would pin it, are −0.75 eV for the Ti vacancy (4−), 0.11 eV for the Ti vacancy (3−, spin 1/2), 0.47 eV for Rh on As (5−, spin 1/2), 0.60 eV for Rh on Sb (5−, spin 1/2), 0.64 eV for Rh on As (4−, spin 1), 0.73 eV for Rh on Sb (4−, spin 1), 0.81 eV for Ti on As (3−, spin 1), 0.93 eV for Rh on As (3−, spin 3/2), 1.30 eV for Rh on Ti (4−, spin 1/2), 1.05 eV for Rh on Sb (3−, spin 3/2), 1.52 eV for the As vacancy (4−, spin 1/2), 1.69 eV for the Sb vacancy (4−, spin 1/2), 1.01 eV for Ti on Sb (2−, spin 1/2), 1.04 eV for Ti on As (2−, spin 1/2), 1.06 eV for the Ti vacancy (2−, spin 1), 1.73 eV for the As vacancy (3−, spin 1), 1.80 eV for Rh on Ti (3−), 1.80 eV for the Rh vacancy (3−), 1.91 eV for the Sb vacancy (3−, spin 1), 2.78 eV for Ti on Rh (4−, spin 1/2), 1.54 eV for Rh on As (2−, spin 1), 2.36 eV for Ti on Rh (3−, spin 1), 4.86 eV for As on Rh (6−), 1.65 eV for Rh on Sb (2−, spin 1), 4.36 eV for As on Rh (5−, spin 1/2), 3.66 eV for As on Rh (4−), 1.83 eV for the Rh vacancy (2−, spin 1/2), 2.88 eV for As on Ti (3−), 2.05 eV for Ti on Rh (2−, spin 3/2), 2.06 eV for the As vacancy (2−, spin 3/2), 2.21 eV for the Sb vacancy (2−, spin 3/2), 2.22 eV for interstitial Ti (2−), 2.40 eV for Rh on Ti (2−, spin 1/2), 1.20 eV for Ti on Sb (−), 6.09 eV for Sb on Rh (5−, spin 1/2), 1.22 eV for Ti on As (−), 3.86 eV for As on Rh (3−, spin 1/2), 5.49 eV for Sb on Rh (4−), 1.70 eV for interstitial Ti (−, spin 1/2), 3.49 eV for As on Ti (2−, spin 1/2), 1.82 eV for interstitial Rh (−), 1.91 eV for the Rh vacancy (−, spin 1), 2.08 eV for the Ti vacancy (−, spin 3/2), 2.08 eV for As on Ti (−), 2.24 eV for Sb on Ti (−), 2.35 eV for Rh on As (−, spin 1/2), 2.38 eV for Rh on Sb (−, spin 1/2), 4.85 eV for As on Rh (2−), 5.32 eV for Sb on Rh (2−, spin 1), 2.70 eV for the As vacancy (−, spin 1), 2.82 eV for Ti on Rh (−, spin 1), 2.87 eV for Rh on Ti (−), 2.90 eV for the Sb vacancy (−, spin 1), 3.92 eV for interstitial As (−), 4.41 eV for As on Rh (−, spin 1/2), 5.60 eV for Sb on Rh (−, spin 1/2) and 6.29 eV for interstitial Sb (−). Where a defect costs more at a greater charge, by these energies it never takes that charge with the Fermi level in the gap. For a lower form of interstitial Sb (−) there is only a rough estimate from PBEsol, by which it would pin the Fermi level later. Around the Ti vacancy (4−), its 4 nearest Rh (at first 2.57 to 2.76 Å away) move about 0.2 Å outwards, its 3 nearest As (at first 2.92 to 2.95 Å away) move about 0.05 Å inwards, and its 3 nearest Sb (at first 3.03 Å away) move about 0.1 Å inwards.", "The Ti vacancy (4+), the Ti vacancy (3+), the Rh vacancy (3+), the Rh vacancy (2+), the Sb vacancy (3+), the Sb vacancy (2+), the As vacancy (3+), the As vacancy (2+), Ti on Sb (7+), Ti on Sb (6+), Ti on As (7+), Ti on As (6+), Rh on Sb (6+), Rh on Sb (5+), Rh on As (6+), Rh on As (3+), Rh on As (5+), Sb on As (2+), Sb on As (+), As on Sb (2+) and As on Sb (+) are left out, since each doesn't hold that charge here, and takes electrons from the valence band or from distant atoms. Interstitial Ti (4−), interstitial Ti (3−), interstitial Rh (3−), interstitial Rh (2−), interstitial Sb (3−), interstitial Sb (2−), interstitial As (3−), interstitial As (2−), Ti on Sb (3−), Sb on Ti (3−), Sb on Ti (2−), Sb on Rh (6−), Sb on Rh (3−), Sb on As (2−), Sb on As (−), As on Ti (5−), As on Ti (4−), As on Sb (2−) and As on Sb (−) are left out, since each doesn't hold that charge here, and gives electrons to the conduction band or to distant atoms. Whether a defect holds a charge was tested only in PBEsol or r²SCAN, so a state that is left out might be held with the Fermi level between r²SCAN's band edge and HSE06's. Both limits lie beyond r²SCAN's own band edges, so such a state could pin the Fermi level sooner. A hole or an electron in a wide orbital that is made of a band's own states is taken to move with that band's edge from r²SCAN to HSE06. The formation energies above include that change, which is 0.43 eV for interstitial Ti (4+), 0.43 eV for Ti on Sb (+, spin 1), 0.65 eV for Ti on Sb (3+, spin 1), 1.29 eV for Ti on Sb (5+), 0.43 eV for Ti on Sb (2+, spin 3/2), 1.08 eV for Ti on Sb (4+, spin 1/2), 0.22 eV for Ti on As (+, spin 1), 0.86 eV for Ti on As (3+, spin 1), 1.29 eV for Ti on As (5+), 0.22 eV for Ti on As (2+, spin 3/2), 1.08 eV for Ti on As (4+, spin 1/2), 0.43 eV for Rh on Ti (3+, spin 1), 0.22 eV for Rh on Ti (2+, spin 1/2), 0.65 eV for Rh on Ti (4+, spin 1/2), 0.22 eV for Rh on Sb (3+, spin 1/2), 0.43 eV for Rh on As (2+, spin 1), 0.22 eV for Rh on As (+, spin 1/2), 0.43 eV for Sb on Ti (3+), 0.22 eV for Sb on Ti (2+, spin 1/2), 0.65 eV for Sb on Ti (4+, spin 1/2), 0.43 eV for As on Ti (3+), 0.22 eV for As on Ti (2+, spin 1/2), 0.66 eV for the Rh vacancy (−, spin 1), 1.32 eV for the Rh vacancy (3−), 0.99 eV for the Rh vacancy (2−, spin 1/2), 0.66 eV for interstitial Ti (2−), 1.32 eV for interstitial Sb (−), 0.66 eV for Ti on Rh (3−, spin 1), 0.99 eV for Ti on Rh (4−, spin 1/2), 0.66 eV for Sb on Rh (5−, spin 1/2), 0.66 eV for As on Rh (2−), 0.66 eV for As on Rh (6−) and 0.33 eV for As on Rh (5−, spin 1/2).", "The remaining notes are on the crystal's structure and ground state.", "Without spin–orbit coupling, a narrow gap in r²SCAN of a compound of Sb, Te, Hg or Tl can be too wide as well as too narrow."]}, "run_times": {"this_property": ["Our DFT code, r²SCAN single point (24 atoms, 24 k-points): 48 s on 4 vCPUs (Intel Xeon).", "Our DFT code, HSE06 single point with band energies (24 atoms, 48 k-points, bands at 3 k-points): 10 min on 32 vCPUs (Intel Xeon).", "Our DFT code, r²SCAN single point with band energies (24 atoms, 48 k-points, bands at 4 k-points): 10 s on 16 vCPUs (AMD EPYC).", "Our DFT code, r²SCAN DFPT Γ-point phonons, permittivity and Born charges with their ground state (24 atoms, 60 k-points, further k-points of its own for the field's response): 14 min on 16 vCPUs (Intel Xeon).", "pydefect, finite-size charge corrections, 758 runs: 1 to 5 s each on 4 vCPUs, summing to 27 min.", "Its runs, timed or not, include those on the perfect crystal, and any on an element, but not those behind its hull of competing phases."]}}